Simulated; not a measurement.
{"formula": "Zr2VMo3", "space_group": "R-3m", "property": "surface energy and work function", "of": {"face": "(0 0 0 1)", "termination": "half a plane of V, with Zr at 0.55 Å beneath it as cut"}, "method": {"name": "r²SCAN on a slab", "program": "dft", "known_error": "In our r²SCAN tests, work functions were 0.2 eV too low on average and up to 0.7 (37 faces of 16 crystals), and five elements' mean surface energies within 21% of measurement; compounds' are untested."}, "notes": ["The surface stress is rough: in our test on one face of a metal, it went from 0.8 to 1.9 N/m with the mesh and the thickness.", "The cut leaves half of one plane on each side, and a face that ends in a whole plane can have very different values.", "The cut breaks 24.5 Zr–Mo (3.13 Å), 12.3 V–Mo (2.67 Å), 12.3 Zr–V (3.12 Å) and 12.3 Zr–Zr (3.26 Å) bonds per nm², for the two new faces together.", "The slab is bare and stoichiometric. A learned potential (PET-OMat) chose its cut and starting positions, from which r²SCAN relaxed it. A reconstruction may have been missed, and no other thickness was tried."], "structure": {"cell": {"a": 5.317, "c": 13.082}, "sites": [["Zr", "6c", 0, 0, 0.375], ["V", "3a", 0, 0, 0], ["Mo", "9d", 0.5, 0, 0.5]], "relaxed_in": "r²SCAN", "starting_structure": "a calculated one from the Alexandria database", "slab": {"atoms": 48, "thickness_A": 17.4, "surface_cell": {"a": 5.32, "b": 9.21, "gamma": 90.0}}}, "values": {"surface_energy_J_per_m2": 2.87, "work_function_eV": 2.94, "tensile_surface_stress_averaged_over_directions_N_per_m": 1.5, "outer_atoms_move_out_from_slab_middle_A": {"V": -0.34}}, "ground_state": {"method": "r²SCAN", "program": "dft", "energy_above_hull_meV_per_atom": 0, "magnetic_order": "none"}, "notes_on_the_results": {"notes": ["Another cut of this face gives 2.8 J/m², as the mean of its two sides."]}, "run_times": {"this_property": ["The learned potential PET-OMat, first guess at the structure, which DFT may not use (6 atoms): 9 s on 4 vCPUs (AMD EPYC).", "The learned potential PET-OMat, screening and relaxations of candidate slabs, 4 runs (at most 112 atoms): from 37 s (1 face) to 2.1 min (12 faces) on 16 vCPUs, summing to 4.5 min.", "r²SCAN relaxation in a fixed cell, 6 runs (cell with vacuum): from 26 s (24 atoms, 49 k-points, 6 steps) to 2.0 min (48 atoms, 28 k-points, 7 steps) on 16 vCPUs (AMD EPYC), summing to 7.4 min.", "r²SCAN single point, 9 runs: from 27 s (24 atoms, 121 k-points, cell with vacuum) to 90 s (48 atoms, 66 k-points, cell with vacuum) on 16 vCPUs, summing to 9.8 min.", "r²SCAN single point, 3 runs (6 atoms): from 39 s (1,815 k-points) to 3.3 min (2,178 k-points) on 4 vCPUs, summing to 6.6 min.", "Together these used 6.2 vCPU-hours.", "These runs were for 6 cuts of its faces together."]}}